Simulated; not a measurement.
{"formula": "Cr2Se3", "space_group": "P-31c", "property": "shifts of the vibrations at Γ with pressure", "method": {"name": "harmonic modes at Γ, from force constants by displacements in r²SCAN, in cells with 2% less and more volume, with the shape and atoms relaxed, in the same magnetic order", "program": "The DFT code, with our own scripts for the modes and their slopes", "known_error": "In our only test on a metal, Sb, the slope was nearly twice the measured one, while in 14 insulators without moments, half of 62 measured slopes, all under 10 cm⁻¹ per GPa, were met within 0.4."}, "notes": ["A Grüneisen parameter is −d ln ν/d ln V, and a slope is that times the frequency over the bulk modulus, both at zero pressure and 0 K.", "In our tests, two codes' Grüneisen parameters differed by up to 0.15 for lines above 170 cm⁻¹, and mostly by up to 0.4 for those from 90 to 150, and none under 90 was compared. For a line near 90 cm⁻¹ that pressure softens fast, they were −5.9 and −4.4.", "In our tests on 20 non-magnetic metals in r²SCAN, 1.5 times the k-points along each axis changed the highest line's Grüneisen parameter by 3% or less in 18, and by 10 and 14% in the other two.", "The k-points can move a metal's low modes far: in our tests a denser mesh raised one by half in one metal, and made a large imaginary one real in another.", "The remaining notes are on the crystal's structure and ground state.", "r²SCAN can give a metal moments that are too large, or that the real one lacks, and can choose the wrong order.", "r²SCAN's large moments on Cr made several metals' volumes over 5% too large in our tests."], "caution": "Some of these results are doubtful; see the notes after them.", "structure": {"cell": {"a": 6.333, "c": 11.788}, "sites": [["Cr", "2b", 0, 0, 0], ["Cr", "2c", "1/3", "2/3", 0.25], ["Cr", "4f", "1/3", "2/3", 0.5131], ["Se", "12i", 0.0155, 0.3415, 0.1191]], "relaxed_in": "r²SCAN", "starting_structure": "a calculated one from the Materials Project"}, "values": {"highest_mode_slope_cm-1_per_GPa": 4.7, "highest_mode_gruneisen_parameter": 1.0, "least_gruneisen_parameter_of_modes_from_50_cm-1": 0.1, "modes": [{"frequency_cm-1": 57, "symmetry": "Eu", "allowed_in": "infrared", "gruneisen_parameter": 1.8, "slope_cm-1_per_GPa": 1.7, "kinetic_energy_and_motion": "Se 73%, Cr 27%"}, {"frequency_cm-1": 82, "symmetry": "A1u", "allowed_in": "neither Raman nor infrared", "gruneisen_parameter": 2.0, "slope_cm-1_per_GPa": 2.7, "kinetic_energy_and_motion": "Se 79%, Cr 21%"}, {"frequency_cm-1": 112, "symmetry": "A2g", "allowed_in": "neither Raman nor infrared", "gruneisen_parameter": 0.1, "slope_cm-1_per_GPa": 0.3, "kinetic_energy_and_motion": "Se 84%, Cr 16%"}, {"frequency_cm-1": 113, "symmetry": "A2u", "allowed_in": "infrared", "gruneisen_parameter": 0.2, "slope_cm-1_per_GPa": 0.4, "kinetic_energy_and_motion": "Se 73%, Cr 27%"}, {"frequency_cm-1": 115, "symmetry": "Eg", "allowed_in": "Raman", "gruneisen_parameter": 0.3, "slope_cm-1_per_GPa": 0.5, "kinetic_energy_and_motion": "Se 73%, Cr 27%"}, {"frequency_cm-1": 120, "symmetry": "Eu", "allowed_in": "infrared", "gruneisen_parameter": 0.1, "slope_cm-1_per_GPa": 0.1, "kinetic_energy_and_motion": "Se 85%"}, {"frequency_cm-1": 121, "symmetry": "A1g", "allowed_in": "Raman", "gruneisen_parameter": 0.7, "slope_cm-1_per_GPa": 1.3, "kinetic_energy_and_motion": "Se 84%, Cr 16%"}, {"frequency_cm-1": 122, "symmetry": "Eg", "allowed_in": "Raman", "gruneisen_parameter": 0.5, "slope_cm-1_per_GPa": 0.9, "kinetic_energy_and_motion": "Se 89%"}, {"frequency_cm-1": 124, "symmetry": "A1u", "allowed_in": "neither Raman nor infrared", "gruneisen_parameter": 0.6, "slope_cm-1_per_GPa": 1.2, "kinetic_energy_and_motion": "Se 67%, Cr 33%"}, {"frequency_cm-1": 126, "symmetry": "Eg", "allowed_in": "Raman", "gruneisen_parameter": 0.4, "slope_cm-1_per_GPa": 0.8, "kinetic_energy_and_motion": "Se 87%"}, {"frequency_cm-1": 132, "symmetry": "Eu", "allowed_in": "infrared", "gruneisen_parameter": 0.5, "slope_cm-1_per_GPa": 1.0, "kinetic_energy_and_motion": "Se 89%"}, {"frequency_cm-1": 151, "symmetry": "A2u", "allowed_in": "infrared", "gruneisen_parameter": 0.4, "slope_cm-1_per_GPa": 0.9, "kinetic_energy_and_motion": "Se 64%, Cr 36%"}, {"frequency_cm-1": 153, "symmetry": "Eu", "allowed_in": "infrared", "gruneisen_parameter": 0.5, "slope_cm-1_per_GPa": 1.3, "kinetic_energy_and_motion": "Se 53%, Cr 47%"}, {"frequency_cm-1": 156, "symmetry": "Eg", "allowed_in": "Raman", "gruneisen_parameter": 0.7, "slope_cm-1_per_GPa": 1.8, "kinetic_energy_and_motion": "Se 92%"}, {"frequency_cm-1": 164, "symmetry": "A2g", "allowed_in": "neither Raman nor infrared", "gruneisen_parameter": 0.9, "slope_cm-1_per_GPa": 2.5, "kinetic_energy_and_motion": "Se 75%, Cr 25%"}, {"frequency_cm-1": 169, "symmetry": "A2g", "allowed_in": "neither Raman nor infrared", "gruneisen_parameter": 0.7, "slope_cm-1_per_GPa": 1.9, "kinetic_energy_and_motion": "Se 96%"}, {"frequency_cm-1": 169, "symmetry": "Eg", "allowed_in": "Raman", "gruneisen_parameter": 0.8, "slope_cm-1_per_GPa": 2.2, "kinetic_energy_and_motion": "Se 89%"}, {"frequency_cm-1": 173, "symmetry": "Eu", "allowed_in": "infrared", "gruneisen_parameter": 0.79, "slope_cm-1_per_GPa": 2.2, "kinetic_energy_and_motion": "Se 87%"}, {"frequency_cm-1": 176, "symmetry": "A1g", "allowed_in": "Raman", "gruneisen_parameter": 0.85, "slope_cm-1_per_GPa": 2.5, "kinetic_energy_and_motion": "Se 99%"}, {"frequency_cm-1": 180, "symmetry": "Eg", "allowed_in": "Raman", "gruneisen_parameter": 1.32, "slope_cm-1_per_GPa": 3.9, "kinetic_energy_and_motion": "Se 96%"}, {"frequency_cm-1": 188, "symmetry": "A1u", "allowed_in": "neither Raman nor infrared", "gruneisen_parameter": 0.98, "slope_cm-1_per_GPa": 3.0, "kinetic_energy_and_motion": "Se 94%"}, {"frequency_cm-1": 201, "symmetry": "A1g", "allowed_in": "Raman", "gruneisen_parameter": 1.16, "slope_cm-1_per_GPa": 3.8, "kinetic_energy_and_motion": "Se 93%"}, {"frequency_cm-1": 204, "symmetry": "Eu", "allowed_in": "infrared", "gruneisen_parameter": 1.99, "slope_cm-1_per_GPa": 6.6, "kinetic_energy_and_motion": "Cr 53%, Se 47%; stretches Cr–Se"}, {"frequency_cm-1": 208, "symmetry": "A2u", "allowed_in": "infrared", "gruneisen_parameter": 1.55, "slope_cm-1_per_GPa": 5.2, "kinetic_energy_and_motion": "Cr 63%, Se 37%; stretches Cr–Se"}, {"frequency_cm-1": 220, "symmetry": "A2g", "allowed_in": "neither Raman nor infrared", "gruneisen_parameter": 0.88, "slope_cm-1_per_GPa": 3.2, "kinetic_energy_and_motion": "Cr 80%, Se 20%; stretches Cr–Se"}, {"frequency_cm-1": 225, "symmetry": "A1u", "allowed_in": "neither Raman nor infrared", "gruneisen_parameter": 1.53, "slope_cm-1_per_GPa": 5.6, "kinetic_energy_and_motion": "Cr 65%, Se 35%; stretches Cr–Se"}, {"frequency_cm-1": 225, "symmetry": "Eg", "allowed_in": "Raman", "gruneisen_parameter": 1.91, "slope_cm-1_per_GPa": 7.0, "kinetic_energy_and_motion": "Cr 61%, Se 39%; stretches Cr–Se"}, {"frequency_cm-1": 226, "symmetry": "A2u", "allowed_in": "infrared", "gruneisen_parameter": 1.83, "slope_cm-1_per_GPa": 6.8, "kinetic_energy_and_motion": "Cr 52%, Se 48%; stretches Cr–Se"}, {"frequency_cm-1": 241, "symmetry": "Eu", "allowed_in": "infrared", "gruneisen_parameter": 1.23, "slope_cm-1_per_GPa": 4.8, "kinetic_energy_and_motion": "Cr 78%, Se 22%; stretches Cr–Se"}, {"frequency_cm-1": 245, "symmetry": "A1g", "allowed_in": "Raman", "gruneisen_parameter": 1.09, "slope_cm-1_per_GPa": 4.3, "kinetic_energy_and_motion": "Cr 76%, Se 24%; stretches Cr–Se"}, {"frequency_cm-1": 246, "symmetry": "Eu", "allowed_in": "infrared", "gruneisen_parameter": 1.03, "slope_cm-1_per_GPa": 4.2, "kinetic_energy_and_motion": "Cr 67%, Se 33%; stretches Cr–Se"}, {"frequency_cm-1": 250, "symmetry": "Eu", "allowed_in": "infrared", "gruneisen_parameter": 1.38, "slope_cm-1_per_GPa": 5.7, "kinetic_energy_and_motion": "Cr 83%, Se 17%; stretches Cr–Se"}, {"frequency_cm-1": 256, "symmetry": "Eu", "allowed_in": "infrared", "gruneisen_parameter": 1.13, "slope_cm-1_per_GPa": 4.7, "kinetic_energy_and_motion": "Cr 76%, Se 24%; stretches Cr–Se"}, {"frequency_cm-1": 257, "symmetry": "Eg", "allowed_in": "Raman", "gruneisen_parameter": 0.99, "slope_cm-1_per_GPa": 4.1, "kinetic_energy_and_motion": "Cr 82%, Se 18%; stretches Cr–Se"}, {"frequency_cm-1": 259, "symmetry": "Eg", "allowed_in": "Raman", "gruneisen_parameter": 0.96, "slope_cm-1_per_GPa": 4.1, "kinetic_energy_and_motion": "Cr 83%, Se 17%; stretches Cr–Se"}, {"frequency_cm-1": 274, "symmetry": "A2g", "allowed_in": "neither Raman nor infrared", "gruneisen_parameter": 1.49, "slope_cm-1_per_GPa": 6.6, "kinetic_energy_and_motion": "Cr 76%, Se 24%; stretches Cr–Se"}, {"frequency_cm-1": 276, "symmetry": "A1u", "allowed_in": "neither Raman nor infrared", "gruneisen_parameter": 0.88, "slope_cm-1_per_GPa": 4.0, "kinetic_energy_and_motion": "Cr 75%, Se 25%; stretches Cr–Se"}, {"frequency_cm-1": 288, "symmetry": "A2u", "allowed_in": "infrared", "gruneisen_parameter": 1.0, "slope_cm-1_per_GPa": 4.7, "kinetic_energy_and_motion": "Cr 91%; stretches Cr–Se"}], "bulk_modulus_GPa": 61, "percent_change_of_axes_for_1_percent_of_volume": {"a": 0.28, "c": 0.43}}, "ground_state": {"method": "r²SCAN", "program": "dft", "energy_above_hull_meV_per_atom": 0, "magnetic_order": "ferromagnetic"}, "notes_on_the_results": {"notes": ["If it's really a metal, free electrons largely hide the infrared lines.", "A separate calculation of its harmonic spectrum, by frozen waves, found no imaginary mode at its own wavevectors.", "The remaining notes are on the crystal's structure and ground state.", "The gap depends on the magnetic order: on the k-points of the final runs in r²SCAN, an order with opposed spins at +14.6 meV per Cr has a gap of about 0.3 eV, where the given order has none.", "The ground state's bands, in r²SCAN, touch or overlap only slightly, and that functional can close a real gap."]}, "run_times": {"this_property": ["r²SCAN relaxation in a fixed cell, 5 runs (20 atoms, 320 k-points, spin-polarised): from 53 s (2 steps) to 1.7 min (4 steps) on 16 vCPUs (AMD EPYC), summing to 6.2 min.", "r²SCAN finite-difference Γ-point phonons with their ground state, 3 runs (20 atoms, 320 k-points, spin-polarised): 73 min to 1.8 h each on 16 vCPUs (Intel Xeon), summing to 4.5 h.", "Together these used 73 vCPU-hours."]}}